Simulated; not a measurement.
{"formula": "Bi2WO6", "space_group": "Aea2", "property": "surface energy and band edges", "of": {"face": "(1 2 0)", "terminations": ["Bi, with half a plane of O at 0.17 Å, O at 0.26 Å, O at 0.41 Å and BiO at 0.87 Å beneath it as cut", "O, with half a plane of O at 0.41 Å and W at 1.34 Å beneath it as cut"]}, "method": {"name": "r²SCAN on a slab", "program": "dft"}, "notes": ["The cut isn't flat, but goes round some atoms.", "The cut breaks 10.9 Bi–O (2.25 to 2.59 Å) and 3.6 W–O (2.17 Å) bonds per nm², for the two new faces together.", "The slab's two sides differ, so its energy and stress are their means, and any pair of numbers is in the order of the terminations.", "The slab is bare and stoichiometric. A learned potential (PET-OMat) chose its cut.", "The values leave out spin–orbit coupling."], "caution": "Some of these results are doubtful; see the notes after them.", "structure": {"cell": {"a": 5.496, "b": 16.562, "c": 5.518}, "sites": [["Bi", "8b", 0.0246, 0.1733, 0], ["W", "4a", 0, 0, 0.463], ["O", "8b", 0.0774, 0.1071, 0.3889], ["O", "8b", 0.2341, 0.2494, 0.7131], ["O", "8b", 0.2434, 0.4795, 0.1703]], "relaxed_in": "r²SCAN", "starting_structure": "a calculated one from the Materials Project", "slab": {"atoms": 90, "thickness_A": 22.9, "surface_cell": {"a": 5.52, "b": 10.31, "gamma": 74.5}}}, "values": {"mean_surface_energy_J_per_m2": null, "ionisation_energy_eV": null, "electron_affinity_eV": null}, "ground_state": {"method": "r²SCAN", "program": "dft", "energy_above_hull_meV_per_atom": 0, "magnetic_order": "none"}, "notes_on_the_results": {"notes": ["As cut, the slab has an electric field inside, from a polar cut or from charge that passes between its sides, and it wasn't relaxed. Another termination of this face needn't have one. Such a field tilts a slab's levels, and makes its energy depend on its thickness. So its figures are unreliable, and none is given as a value.", "The remaining notes are on the crystal's structure and ground state.", "Without spin–orbit coupling, a wide gap in r²SCAN of an oxide of Bi is typically within about 10% of the measured edge of absorption."], "on_the_method": {"known_error": "None applies, since it gives no value."}}, "run_times": {"this_property": ["The learned potential PET-OMat, first guess at the structure, which DFT may not use (18 atoms): 9 s on 4 vCPUs (Intel Xeon).", "The learned potential PET-OMat, screening and relaxations of candidate slabs, 5 runs (at most 128 atoms): from 96 s (1 face) to 7.2 min (13 faces) on 16 vCPUs (Intel Xeon), summing to 20 min.", "r²SCAN single point, 16 runs: from 22 s (36 atoms, 12 k-points, cell with vacuum) to 37 min (90 atoms, 60 k-points, cell with vacuum) on 16 vCPUs, summing to 97 min.", "r²SCAN single point, 6 runs: from 13 s (18 atoms, 60 k-points) to 56 s (36 atoms, 6 k-points, cell with vacuum) on 4 vCPUs, summing to 3.2 min.", "r²SCAN relaxation in a fixed cell, 6 runs (6 k-points, cell with vacuum): from 2.8 min (54 atoms, 12 steps) to 6.3 min (72 atoms, 12 steps) on 16 vCPUs (AMD EPYC), summing to 26 min.", "r²SCAN single point with band energies, 3 runs (12 k-points, bands at 29 k-points, cell with vacuum): from 2.5 min (54 atoms) to 6.1 min (72 atoms) on 16 vCPUs, summing to 14 min.", "r²SCAN single point with band energies (18 atoms, 36 k-points, bands at 1 k-point): 12 s on 4 vCPUs (AMD EPYC).", "HSE06 single point, 4 runs: from 39 s (18 atoms, 36 k-points) to 16 min (54 atoms, 6 k-points, cell with vacuum) on 16 vCPUs, summing to 27 min.", "Together these used 49 vCPU-hours.", "These runs were for 6 cuts of its faces together."]}}